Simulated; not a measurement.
{"formula": "BaAlNbO5", "space_group": "C2/c", "property": "point defect", "of": {"defect": "Si on Al's site"}, "method": {"name": "HSE06 supercell at one k-point, with the atoms held where r²SCAN left them after a search in PBEsol, and corrected for its size", "program": "VASP 6.6.1, with our DFT code for the band gap and the permittivities, and pydefect 0.10.1 for the correction"}, "notes": ["Charges from +1 to −1 were calculated, in a supercell of 80 atoms whose images lie 10.6 Å apart. There, at one mean-value k-point, away from Γ, VASP relaxed nine defect structures with PBEsol, and then, with r²SCAN, the best at each charge that the defect held. A relaxation stops, often at its first step in the second functional, once it is predicted to gain under 4 meV more in the first or 8 meV in the second, and that gain is counted. One that runs out of steps may have up to 50 meV left. The size correction (after Kumagai and Oba) uses a static permittivity of 13 to 146 by axis.", "Only the nearest neighbours are listed, so longer bonds may be left out.", "In such a compound of Nb, HSE06's gap may be too wide as well as too narrow, and the levels' depths err with it.", "The remaining notes are on the crystal's structure and ground state.", "In a wide-gap oxide of Ti, V, Nb, Ta, Mo or W, the gap in r²SCAN is typically 0 to 15% below the measured edge of absorption, by our tests."], "caution": "Some of these results are doubtful; see the notes after them.", "structure": {"cell": {"a": 7.042, "b": 9.358, "c": 7.524, "beta": 114.39}, "sites": [["Ba", "4e", 0, 0.3321, 0.25], ["Al", "4e", 0, 0.6898, 0.25], ["Nb", "4a", 0, 0, 0], ["O", "4e", 0, 0.0556, 0.25], ["O", "8f", 0.0856, 0.1989, 0.605], ["O", "8f", 0.204, 0.4281, 0.8987]], "relaxed_in": "r²SCAN", "starting_structure": "a guess, made by putting other elements into a known structure and scaling its cell"}, "values": {"host_band_gap_eV": 4.48, "stable_charges": [1, 0], "further_charges_may_be_stable": true, "transition_levels": [{"charges": "+1/0", "above_valence_band_eV": 3.98, "below_conduction_band_eV": 0.5}]}, "ground_state": {"method": "r²SCAN", "program": "our DFT code", "energy_above_hull_meV_per_atom": 56, "magnetic_order": "none"}, "notes_on_the_results": {"notes": ["VASP then ran HSE06 on two of the defect's structures and on the perfect cell, with the atoms held. Those are the states that were stable in r²SCAN or might become so, and the hybrid hasn't tested any other charge. The valence-band top is the perfect cell's highest level, moved by r²SCAN's step from its k-point to the true top, and the gap of 4.5 eV is HSE06's by our DFT code.", "As the Fermi level rises through the gap, the defect's charge goes from +1 to 0. (+1/0) lies 3.98 eV above the valence-band top and 0.50 eV below the conduction-band bottom. No negative state was found to be stable in the gap (but no starting structure put a second electron into the first one's distortion).", "Counting from the valence-band top, the study from r²SCAN's energies, in the same gap, has (+1/0) at 3.86 eV. That study's energy at a charge of 0 isn't plain r²SCAN's, whose self-interaction tends to spread a carrier. The trapped electron's energy is taken from its orbital, as calculated in the same structure without that carrier.", "At a charge of +1, it has 4 O at 1.65 Å, where Al had 4 O at 1.79 Å. At a charge of 0, with one unpaired electron and 59% of the atoms' spin on one Nb, it has 4 O at 1.65 Å, where Al had 4 O at 1.79 Å.", "At a charge of 0 a carrier has a wide orbital, which in so small a cell gains up to 0.12 eV too much by exchange with itself, so it may be bound that much less. With self-interaction taken out, the study in r²SCAN traps an electron 0.62 eV from the conduction-band bottom, at a charge of 0. Methods can differ by half an eV or more on such a carrier, even on one structure.", "At a charge of −1 the extra electrons spread widely from each of the search's usual starting structures that settled in PBEsol, whose conduction band lies too low. So three distorted starting structures were relaxed again at a k-point where that band lies 0.07 eV higher. None gave a settled structure with those electrons localised in the gap. A DX centre isn't ruled out."], "on_the_method": {"known_error": "Twenty donors' levels were 0.13 eV from measured ones on average, but the eight deeper than 0.1 eV were 0.3 off and the worst 1.2."}}, "run_times": {"this_property": ["Our DFT code, r²SCAN single point (16 atoms, 45 k-points): 12 s on 4 vCPUs (Intel Xeon).", "Our DFT code, HSE06 single point with band energies (16 atoms, 24 k-points, bands at 5 k-points): 64 s on 16 vCPUs (Intel Xeon).", "Our DFT code, r²SCAN single point with band energies (16 atoms, 84 k-points, bands at 4 k-points): 24 s on 4 vCPUs (Intel Xeon).", "Our DFT code, r²SCAN DFPT Γ-point phonons, permittivity and Born charges with their ground state (16 atoms, 45 k-points, further k-points of its own for the field's response): 67 s on 16 vCPUs (Intel Xeon).", "Our DFT code, r²SCAN DFPT Γ-point phonons with their ground state (16 atoms, 160 k-points): 63 s on 16 vCPUs (Intel Xeon).", "pydefect, finite-size charge corrections, 16 runs: 2 to 5 s each on 4 vCPUs (AMD EPYC), summing to 49 s.", "Its runs, timed or not, include those on the perfect crystal, and the semilocal search for the defect's structures."]}}